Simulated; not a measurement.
{"formula": "Cu3Sn", "space_group": "Pmmn", "property": "plasma frequency and Fermi velocity", "method": {"name": "r²SCAN", "program": "The DFT code and BoltzTraP2 26.3.1", "known_error": "In our tests on 28 metals, its plasma frequencies missed the measured ones by 13% in the median and were mostly too high, most of all in the magnets Fe and FeSn, at 1.7 and 2.6 times the measured."}, "notes": ["BoltzTraP2 interpolated the bands from 2068 irreducible k-points. The sums over the Fermi surface are at 300 K, without spin–orbit coupling. The plasma frequency is Drude's, unscreened. All electrons are taken to have one mean free path λ, which isn't calculated. Correlations that make electrons heavier are left out.", "The remaining notes are on the crystal's structure and ground state.", "r²SCAN puts grey tin, the reference for Sn, about 0.1 eV per atom too far below white tin, the metal (against the real difference in Mehl et al., arXiv:2010.07168). So a metal's formation energy can be about 0.1 eV too high for each Sn atom, as our fit to measured intermetallics also finds, with a wide scatter. That changes its energy above the hull only where elemental Sn is a competing phase."], "caution": "The crystal's structure or ground state is in some doubt; see the notes after the results.", "values": {"plasma_frequency_eV": 7.42, "rms_fermi_velocity_1e5_m_per_s": 10.9, "resistivity_times_mean_free_path_1e-16_ohm_m2": 9.94, "lowest_plasma_frequency_eV": 7.2, "highest_plasma_frequency_eV": 7.66, "resistivity_times_mean_free_path_along_best_axis_1e-16_ohm_m2": 9.5, "resistivity_times_mean_free_path_along_worst_axis_1e-16_ohm_m2": 10.6}, "structure": {"origin_choice": 2, "cell": {"a": 4.264, "b": 5.482, "c": 4.8}, "sites": [["Cu", "2a", 0.25, 0.25, 0.2022], ["Cu", "4e", 0.25, 0.5035, 0.6549], ["Sn", "2b", 0.25, 0.75, 0.1573]], "relaxed_in": "r²SCAN", "starting_structure": "a calculated one from the Materials Project"}, "ground_state": {"method": "r²SCAN", "program": "dft", "energy_above_hull_meV_per_atom": 32, "magnetic_order": "none"}, "notes_on_the_results": {"notes": ["The plasma frequency is 7.66 eV along a, 7.38 along b and 7.20 along c, with a root mean square of 7.42.", "The resistivity times λ is 9.50 × 10⁻¹⁶ Ω m² along a, 9.82 along b and 10.6 along c, with a harmonic mean of 9.94.", "The remaining notes are on the crystal's structure and ground state.", "Another structure of this formula, one from the Materials Project in space group P6_3/mmc, lies 5 meV per atom below the crystal."]}, "run_times": {"this_property": ["r²SCAN single point with band energies (8 atoms, 384 k-points, bands at 120 k-points): 22 s on 4 vCPUs (AMD EPYC).", "r²SCAN single point with band energies, 7 runs (8 atoms, 384 k-points): from 17 s (bands at 300 k-points) to 25 s (bands at 1,034 k-points) on 16 vCPUs, summing to 2.3 min.", "BoltzTraP2, band interpolation and Boltzmann transport, 4 runs (8 atoms, 4 bands): from 8 s (120 irreducible k-points) to 34 s (2,068 irreducible k-points) on 4 vCPUs (AMD EPYC), summing to 67 s.", "Together these used 42 vCPU-minutes."]}}